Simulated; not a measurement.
{"formula": "PbTi4S8", "space_group": "R-3m", "property": "magnetic ground state among collinear orders", "method": {"name": "r²SCAN", "program": "dft", "known_error": "On metals with no moment on V to Ni or in an f shell in our tests, it told rightly whether a magnet has a net moment or is an antiferromagnet in 4 of 7, gave moments to 7 of 18 that have no magnetic order, and made weak magnets' moments several times too large. Its competing phases and elements may have used any of our builds. Put on one zero, their energies agreed within 0.13 meV per atom in nine of ten, but about one magnetic run in fifty ended in another state."}, "notes": ["The moments are spins alone, and a site's is that within a sphere whose radius is about 0.4 of its atom's shortest bond.", "A label such as Ti1 counts that element's sites, in the structure's order.", "The values with spin–orbit coupling rest on a further run, with no atom moved and the spins started along c. All the others leave it out.", "The polarisation is averaged over about 0.1 eV.", "Without a U, r²SCAN can turn an insulating sulfide or selenide with moments into a metal, as r²SCAN did GaV₄S₈ in our tests, though most such metals had no gap in HSE06 either.", "r²SCAN can give a metal moments that are too large, or that the real one lacks, and can choose the wrong order."], "caution": "Some of these results are doubtful; see the notes after them.", "values": {"magnetic_order": "ferromagnetic", "kind_of_order_is_decided_in_this_method": false, "net_moment_μB_per_formula_unit": 0.92, "magnetisation_T": 0.037, "site_moments_μB": {"Ti1": 0.35, "Ti2": 0.12}, "spin_polarisation_at_fermi_level_percent": 13, "with_spin_orbit": {"sizes_of_spin_moments_μB": {"Ti": {"from": 0.14, "to": 0.37}}, "net_spin_moment_μB_per_formula_unit": 1.04}, "without_it_on_the_same_k_points": {"sizes_of_spin_moments_μB": {"Ti": {"from": 0.14, "to": 0.38}}, "net_spin_moment_μB_per_formula_unit": 1.05}, "list_of_orders": [{"order": "parallel spins", "energy_meV_per_magnetic_atom": 0}, {"order": "spins opposed in all of the Ti1–Ti2 pairs at 7.35 Å (0.3 μB on Ti)", "energy_meV_per_magnetic_atom": 4.1}, {"order": "no moments", "energy_meV_per_magnetic_atom": 27}]}, "structure": {"cell": {"a": 6.88, "c": 21.235}, "sites": [["Pb", "3a", 0, 0, 0], ["Ti", "3b", 0, 0, 0.5], ["Ti", "9d", 0.5, 0, 0.5], ["S", "6c", 0, 0, 0.2328], ["S", "18h", 0.1657, 0.8343, 0.5675]], "relaxed_in": "r²SCAN", "starting_structure": "a calculated one from the Alexandria database"}, "ground_state": {"method": "r²SCAN", "program": "dft", "energy_above_hull_meV_per_atom": 9}, "notes_on_the_results": {"notes": ["By their coarse meshes of k-points, the list's energies can be several meV off.", "The crystal lies 9 meV per atom above another structure of this formula, one built by analogy with a form of FeTi₄S₈, in space group C2/m.", "The magnetic order is undecided, since the lowest states are too close to rank with confidence. One of them has opposed spins and no net moment, and the values are for another.", "This is the lowest state found from seven collinear starts. The list's distances and energies, per magnetic atom, are from rougher runs with fewer k-points, on the structure relaxed from parallel spins. With the full k-points, and relaxed only where that promised a gain, the best other state lies 0.9 meV per magnetic atom higher. The atoms that count as magnetic here are 1/4 of the Ti."]}}